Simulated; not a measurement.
{"formula": "Y5Cu3", "space_group": "P4/mmm", "property": "surface energy and work function", "of": {"face": "(1 0 0)", "terminations": ["2 Cu (out of Y2Cu2), with Y3Cu at 1.74 Å beneath it as cut", "2 Y (out of Y2Cu2), with Y3Cu at 1.74 Å beneath it as cut"]}, "method": {"name": "r²SCAN on a slab", "program": "dft", "known_error": "In our r²SCAN tests, work functions were 0.2 eV too low on average and up to 0.7 (37 faces of 16 crystals), and five elements' mean surface energies within 21% of measurement; compounds' are untested."}, "notes": ["The surface stress is rough: in our test on one face of a metal, it went from 0.8 to 1.9 N/m with the mesh and the thickness.", "The cut shares one plane's atoms unevenly between the two sides, and a face that ends in a whole plane can have very different values.", "The cut breaks 21.6 Y–Cu (2.97 to 3.01 Å), 16.2 Y–Y (3.48 to 3.81 Å) and 5.4 Cu–Cu (3.48 Å) bonds per nm², for the two new faces together.", "The slab's two sides differ, so its energy and stress are their means, and any pair of numbers is in the order of the terminations.", "The slab is bare and stoichiometric. A learned potential (PET-OMat) chose its cut and starting positions, from which r²SCAN relaxed it, with its middle held. A reconstruction may have been missed, and no other thickness was tried."], "values": {"mean_surface_energy_J_per_m2": 1.37, "work_function_eV": [4.01, 3.32], "mean_tensile_surface_stress_averaged_over_directions_N_per_m": 0.5, "outer_atoms_move_out_from_slab_middle_A": [{"Cu": -0.27}, {"Y": -0.14}]}, "structure": {"cell": {"a": 3.475, "c": 16.015}, "sites": [["Y", "1a", 0, 0, 0], ["Y", "2g", 0, 0, 0.213], ["Y", "2h", 0.5, 0.5, 0.3948], ["Cu", "1b", 0, 0, 0.5], ["Cu", "2h", 0.5, 0.5, 0.1086]], "relaxed_in": "r²SCAN", "starting_structure": "a calculated one from the Alexandria database", "slab": {"atoms": 24, "thickness_A": 10.4, "surface_cell": {"a": 3.48, "b": 16.01, "gamma": 90.0}}}, "ground_state": {"method": "r²SCAN", "program": "dft", "energy_above_hull_meV_per_atom": 39, "magnetic_order": "none"}, "notes_on_the_results": {"notes": ["Another cut of this face gives 1.34 J/m², as the mean of its two sides.", "Another cut of this face gives 1.41 J/m²."]}, "run_times": {"this_property": ["The learned potential PET-OMat, first guess at the structure, which DFT may not use (8 atoms): 12 s on 4 vCPUs (AMD EPYC).", "The learned potential PET-OMat, screening and relaxations of candidate slabs, 3 runs (at most 112 atoms): from 39 s (1 face) to 3.9 min (15 faces) on 16 vCPUs (AMD EPYC), summing to 5.2 min.", "r²SCAN relaxation in a fixed cell (8 atoms, 121 k-points, cell with vacuum, 3 steps): 31 s on 4 vCPUs (Intel Xeon).", "r²SCAN relaxation in a fixed cell, 6 runs (cell with vacuum): from 30 s (24 atoms, 33 k-points, 4 steps) to 4.2 min (48 atoms, 22 k-points, 7 steps) on 16 vCPUs, summing to 9.2 min.", "r²SCAN single point, 2 runs (8 atoms): 49 s (256 k-points, cell with vacuum) and 73 s (1,216 k-points) on 4 vCPUs (Intel Xeon).", "r²SCAN single point, 9 runs: from 9 s (8 atoms, 1,280 k-points) to 77 s (48 atoms, 32 k-points, cell with vacuum) on 16 vCPUs (AMD EPYC), summing to 6.2 min.", "Together these used 5.7 vCPU-hours.", "These runs were for 7 cuts of its faces together."]}}